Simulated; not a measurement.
{"formula": "HfNi2Cu", "space_group": "I4/mmm", "property": "plasma frequency and Fermi velocity", "method": {"name": "r²SCAN", "program": "The DFT code and BoltzTraP2 26.3.1", "known_error": "In our tests on 28 metals, its plasma frequencies missed the measured ones by 13% in the median and were mostly too high, most of all in the magnets Fe and FeSn, at 1.7 and 2.6 times the measured."}, "notes": ["BoltzTraP2 interpolated the bands from 330 irreducible k-points. The sums over the Fermi surface are at 300 K, without spin–orbit coupling. The plasma frequency is Drude's, unscreened. All electrons are taken to have one mean free path λ, which isn't calculated. Correlations that make electrons heavier are left out."], "caution": "The crystal's structure or ground state is in some doubt; see the notes after the results.", "structure": {"cell": {"a": 3.782, "c": 7.287}, "sites": [["Hf", "2a", 0, 0, 0], ["Ni", "4d", 0, 0.5, 0.25], ["Cu", "2b", 0, 0, 0.5]], "relaxed_in": "r²SCAN", "starting_structure": "a calculated one from the Alexandria database"}, "values": {"plasma_frequency_eV": 4.62, "rms_fermi_velocity_1e5_m_per_s": 5.25, "resistivity_times_mean_free_path_1e-16_ohm_m2": 12.9, "lowest_plasma_frequency_eV": 4.43, "highest_plasma_frequency_eV": 4.98, "resistivity_times_mean_free_path_along_best_axis_1e-16_ohm_m2": 10.9, "resistivity_times_mean_free_path_along_worst_axis_1e-16_ohm_m2": 14.2}, "ground_state": {"method": "r²SCAN", "program": "dft", "energy_above_hull_meV_per_atom": 53, "magnetic_order": "none"}, "notes_on_the_results": {"notes": ["The plasma frequency is 4.43 eV in the ab plane and 4.98 along c, with a root mean square of 4.62. On their own k-mesh, these sums have 0.39 states per eV and atom at the Fermi level.", "The resistivity times λ is 14.2 × 10⁻¹⁶ Ω m² in the ab plane and 10.9 along c, with a harmonic mean of 12.9.", "The remaining notes are on the crystal's structure and ground state.", "Another structure of this formula, one built by analogy in space group Pmmn, lies 6 meV per atom below the crystal."]}, "run_times": {"this_property": ["r²SCAN single point with band energies, 3 runs (4 atoms, 864 k-points): from 8 s (bands at 163 k-points) to 18 s (bands at 320 k-points) on 4 vCPUs (Intel Xeon), summing to 37 s.", "BoltzTraP2, band interpolation and Boltzmann transport, 2 runs (4 atoms, 3 bands): 10 s (163 irreducible k-points) and 12 s (330 irreducible k-points) on 4 vCPUs (AMD EPYC).", "Together these used 3.9 vCPU-minutes."]}}